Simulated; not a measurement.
{"formula": "Rh5Ir", "space_group": "P4/mmm", "property": "relaxed structure and formation energy", "method": {"name": "r²SCAN", "program": "dft", "known_error": "On alloys and other crystals with few anions or none in our tests, it missed measured formation enthalpies by 0.05 eV per atom and volumes by 1.5% on average. Its competing phases and elements may have used any of our builds. Put on one zero, their energies agreed within 0.13 meV per atom in nine of ten, but about one magnetic run in fifty ended in another state."}, "notes": ["A learned potential took the relaxation's first steps, and DFT finished it. No distortion of lower symmetry was looked for, except any that an order of spins or orbitals brings, so the crystal may be unstable against one.", "The values with spin–orbit coupling rest on a further run, with no atom moved. All the others leave it out.", "The hull is built from a list of measured and predicted phases of these elements, in the same method. Most of those were relaxed by a learned potential and then loosely by DFT, which in a few left the potential's cell as it was.", "In our tests the cohesive energies of 22 transition metals missed by 0.4 eV per atom on average, and a compound carries its elements' errors in proportion.", "The states at the Fermi level are averaged over about 0.1 eV.", "A label such as Rh1 counts that element's sites, in the structure's order.", "The formation energy is relative to fcc Rh and fcc Ir."], "values": {"formation_energy_eV_per_atom": -0.008, "energy_above_hull_meV_per_atom": 7, "cohesive_energy_eV_per_atom": 5.73, "band_gap_eV": 0.0, "states_at_fermi_level_per_eV_per_atom": 1.18, "unenhanced_sommerfeld_coefficient_mJ_per_K2_per_mol_of_atoms": 2.78, "density_g_per_cm3": 14.17, "volume_Å3_per_atom": 13.8, "magnetic_order": "none", "formation_energy_with_spin_orbit_eV_per_atom": -0.013, "band_gap_with_spin_orbit_eV": 0.0, "states_at_fermi_level_with_spin_orbit_per_eV_per_atom": 1.18, "dimensions_of_bonding": 3, "is_polar": false, "nearest_neighbours_Å": {"Rh–Rh": 2.68, "Rh–Ir": 2.69}, "neighbours": {"Rh1": "12 Rh (8 at 2.68 and 4 at 2.69 Å) [cuboctahedron]", "Rh2": "4 Ir at 2.69 Å and 8 Rh (4 at 2.69 and 4 at 2.71 Å) [cuboctahedron]", "Rh3": "12 Rh (4 at 2.68, 4 at 2.69 and 4 at 2.71 Å) [cuboctahedron]", "Ir": "8 Rh at 2.69 Å and 4 Ir at 2.69 Å [cuboctahedron]"}, "lowest_mixture_of_other_formulas": [{"formula": "Rh4Ir", "space_group": "I4/m", "share_of_atoms": 0.833, "formation_energy_eV_per_atom": -0.018, "structure_is_from": "Alexandria"}, {"formula": "Rh", "share_of_atoms": 0.167}], "energy_above_that_mixture_meV_per_atom": 7}, "structure": {"cell": {"a": 2.692, "c": 11.423}, "sites": [["Rh", "1a", 0, 0, 0], ["Rh", "2g", 0, 0, 0.3339], ["Rh", "2h", 0.5, 0.5, 0.1654], ["Ir", "1d", 0.5, 0.5, 0.5]], "relaxed_in": "r²SCAN", "before_relaxation": {"source": "a calculated one from the Alexandria database", "space_group": "P4/mmm", "cell": {"a": 2.723, "c": 11.514}, "sites": [["Rh", "1a", 0, 0, 0], ["Rh", "2g", 0, 0, 0.3344], ["Rh", "2h", 0.5, 0.5, 0.1656], ["Ir", "1d", 0.5, 0.5, 0.5]]}}, "notes_on_the_results": {"notes": ["Another structure of this formula, one from Alexandria in space group Cmmm, lies 3 meV per atom below the crystal, which counts as a tie, and has nearly the same volume.", "No lower state came from starting with parallel or opposed spins."]}, "run_times": {"relaxation_and_ground_state": ["The learned potential PET-MAD, first guess at the structure, which DFT may not use (6 atoms): 16 s on 4 vCPUs (AMD EPYC).", "r²SCAN single point, 20 runs: from 6 s (6 atoms, 392 k-points, light settings) to 61 s (12 atoms, 200 k-points, spin-polarised, light settings) on 4 vCPUs (Intel Xeon), summing to 6.3 min.", "r²SCAN relaxation (6 atoms, 484 k-points, 5 steps): 14 s on 4 vCPUs (Intel Xeon).", "r²SCAN relaxation (6 atoms, 972 k-points, 3 steps): 9 s on 16 vCPUs (Intel Xeon).", "r²SCAN single point with band energies (6 atoms, 512 k-points, bands at 241 k-points): 20 s on 4 vCPUs (Intel Xeon).", "r²SCAN single point with density of states (6 atoms, 363 k-points, 2,904-point k-mesh for the density of states): 13 s on 4 vCPUs (Intel Xeon).", "r²SCAN+SOC single point with density of states (6 atoms, 363 k-points, 2,904-point k-mesh for the density of states): 13 s on 16 vCPUs (AMD EPYC).", "Together these used 35 vCPU-minutes."]}}